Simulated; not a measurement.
{"formula": "ZnO", "space_group": "P6_3mc", "property": "band gap", "method": {"name": "HSE06, without phonons or spin–orbit coupling, but for the values that name the coupling", "program": "dft", "known_error": "In our tests on 31 oxides and halides of Zn, Cd, Ga, In, Ge, Sn or Sb, HSE06's gap was nearly always narrower than the measured one, by 0.55 eV on average."}, "values": {"band_gap_eV": 2.53, "gap_type": "direct", "valence_top_at": "Γ", "conduction_bottom_at": "Γ", "least_direct_gap_eV": 2.53, "band_gap_with_spin_orbit_eV": 2.51}, "measured": ["The measured band gap is 3.44 eV, at an unstated temperature, by polarised photoreflectance, on a single crystal, taken here to be of the form with space group P6_3mc (quoted by Pedesseau et al., arXiv:1612.05575, 2016).", "A measured gap includes the effects of vibrations and of spin–orbit coupling, which usually narrow it, and an optical one is lower again by the exciton's binding. Where the gap is indirect, a value that isn't said to be direct or indirect may be the lowest direct gap.", "Measured: band gap 3.4 eV (0 K).", "Measured: band gap 3.2 eV (bulk).", "Measured: band gap 3.37 eV (wurtzite).", "Measured: band gap 3.2 eV (wurtzite).", "Measured: band gap 3.2 eV (300 K).", "Measured: band gap 3.37 eV (wurtzite, bulk)."], "structure": {"cell": {"a": 3.236, "c": 5.21}, "sites": [["Zn", "2b", "1/3", "2/3", 0], ["O", "2b", "1/3", "2/3", 0.3798]], "relaxed_in": "r²SCAN", "starting_structure": "a measured one from the Crystallography Open Database"}, "ground_state": {"method": "r²SCAN", "program": "dft", "energy_above_hull_meV_per_atom": 0, "band_gap_eV": 1.24, "magnetic_order": "none"}, "notes_on_the_results": {"notes": ["The gap with spin–orbit coupling is HSE06's, less the 0.02 eV that the coupling takes from the gap in r²SCAN on this structure."]}, "run_times": {"this_property": ["HSE06 single point (4 atoms, 405 k-points): 7 s on 16 vCPUs (Intel Xeon).", "r²SCAN+SOC single point with band energies (4 atoms, 245 k-points, with a search for the band edges): 21 s on 4 vCPUs (Intel Xeon).", "Together these used 3.3 vCPU-minutes.", "Of these, the runs added for a study of the band edges with spin–orbit coupling used 84 vCPU-seconds."]}}